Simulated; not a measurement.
{"formula": "W2Ru3Os3", "space_group": "Pm", "property": "optical response and colour of a metal", "method": {"name": "r²SCAN", "program": "dft", "known_error": "In our tests on 21 metals, its reflectance near 633 nm missed the measured one by 4 percentage points in the median, but by 19 to 28 in copper, TiN and AuAl₂, and in an earlier test by 38 in VN."}, "notes": ["The spectrum is that of independent particles, without local fields or spin–orbit coupling. The free electrons' damping isn't calculated, but taken as 0.1 eV. The transitions between bands are smeared by 0.1 eV, and their lifetimes, which would smooth peaks and dips, are left out.", "A reflectance is a flat surface's at normal incidence, and the colour is that of its mirror reflection in daylight. They and ε are means over polarisations. The film is free-standing and has that mean ε, and the sunlight is AM1.5G. The sphere is far smaller than the wavelength, and a value for a range is a mean over photon energy. The dip is the lowest clear local minimum from 390 to 750 nm, and its place is only rough.", "The lowest plasmon is taken as the first energy at which ε₁ rises through zero with an ε₂ under 2, or under 5 if that zero is sharp."], "values": {"unscreened_plasma_energy_of_free_electrons_eV": 5.75, "least_unscreened_plasma_energy_over_polarisations_eV": 4.81, "polarisation_of_plasmon_and_onset": "in the direction in which the crystal conducts best", "lowest_plasmon_eV": null, "interband_onset_eV": null, "reflectance_percent": {"450 nm": 58, "550 nm": 57, "633 nm": 54, "650 nm": 54}, "permittivity_at_633_nm": {"ε1": 8.8, "ε2": 25}, "dip_in_reflectance": {"wavelength_nm": 630, "reflectance_percent": 54}, "interband_ε2": {"0.5 eV": 110, "0.75 eV": 50, "1 eV": 37, "1.25 eV": 37, "1.5 eV": 33, "2 eV": 26, "3 eV": 35, "5 eV": 16}, "colour_CIELAB": {"L*": 80, "a*": -1, "b*": -2, "C*": 2}, "sunlight_absorbed_by_an_opaque_piece_percent": 36, "daylight_through_a_10_nm_film_percent": 14, "width_of_hyperbolic_range_eV": 0.0, "absorption_of_a_small_sphere_in_water_um2_per_um3": {"400 to 700 nm": 7.3, "700 to 1350 nm": 3.9}, "mean_interband_ε2_from_800_to_2500_nm": 47}, "structure": {"cell": {"a": 5.482, "b": 4.365, "c": 5.493, "beta": 119.84}, "sites": [["W", "1a", 0, 0, 0], ["W", "1b", 0.3332, 0.5, 0.6684], ["Ru", "1a", 0.001, 0, 0.4972], ["Ru", "1a", 0.5044, 0, 1.0008], ["Ru", "1b", 0.8342, 0.5, 0.6676], ["Os", "1a", 0.5007, 0, 0.4996], ["Os", "1b", 0.3357, 0.5, 0.1723], ["Os", "1b", 0.8369, 0.5, 0.1716]], "relaxed_in": "r²SCAN", "starting_structure": "a guess, made by putting other elements into another crystal's structure, and relaxing or resizing it with learned potentials"}, "ground_state": {"method": "r²SCAN", "program": "dft", "energy_above_hull_meV_per_atom": 0, "magnetic_order": "none"}, "notes_on_the_results": {"notes": ["The free electrons' plasma energy is 5.75 eV (7.2 along b, 4.8 nearly perpendicular to the ab plane and 4.8 at 8° from a). The plasmon is given for light polarised in the direction in which the crystal conducts best. That polarisation's ε₁ first rises through zero at 1.74 eV, but with an ε₂ of 22 that is too damped to count as a plasmon. That polarisation has no plasmon up to 24 eV.", "Up to 8 eV, the mean ε₂ of the transitions between bands has a local peak of 36 at 3.1 eV. For light polarised in the direction in which the crystal conducts best, the ε₂ of the transitions between bands is already over 1 at 0.3 eV, the lowest energy that is looked at, so no onset is given.", "The absorption of a small sphere of it in water has no strong, clear peak between 0.5 and 5 eV, but rises to 26 μm² per μm³ by 5 eV. The sphere's plasmon needs ε₁ near −3.5 and a small ε₂.", "From 0.97 eV to 1.74 eV, ε₁ is negative for one polarisation and positive for another, and that is the widest of several such stretches. But to count as hyperbolic it has to be larger in size than ε₂ in both, and no such range is 0.05 eV wide. Within that stretch it comes nearest at 1.28 eV, where ε is −25 + 23i along b and 8.0 + 45i at 16° from a."]}, "run_times": {"this_property": ["r²SCAN single point with independent-particle optics (8 atoms, 480 k-points, 120-point k-mesh for the optics, 140 bands, k·p interpolation between the k-points): 2.4 min on 4 vCPUs (Intel Xeon)."]}}